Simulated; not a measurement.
{"formula": "TlEu(CO3)2", "space_group": "C2/c", "property": "refractive index and optical absorption", "method": {"name": "r²SCAN by independent particles, moved to HSE06's gap, without excitons, local fields, phonons or spin–orbit coupling", "program": "dft", "known_error": "We have no test on magnets, and in our tests on 54 other crystals with direct gaps over 1.2 eV, it missed the refractive index measured below the gap by 3% on average."}, "notes": ["Spin–orbit coupling, which is left out, splits a partly filled f shell, and may change the gap and this spectrum markedly.", "The onsets share the error of HSE06's gap. We have no test on trivalent europium, whose empty 4f level may set the gap, and in our tests on three chalcogenides of divalent europium, whose gaps start from 4f levels, HSE06 was 1 to 1.5 eV narrower than the measured gap.", "Coordinates of k are in the reciprocal axes of the conventional cell.", "The remaining notes are on the crystal's structure and ground state.", "r²SCAN puts Eu's filled 4f levels too high, which narrows the gap of a compound of divalent Eu or closes it, and its volume can be 5% too small. It also binds trivalent Eu too weakly, by about 0.6 eV for each Eu atom beyond its usual error, in our test against measurement.", "Beside the open 4f shell of trivalent Ce, Eu or Yb, the gap in r²SCAN usually opens at the 4f levels, and was 4 to 8 times too narrow in our tests on five oxides.", "r²SCAN can choose the wrong magnetic order, or give one to a crystal that really has none."], "caution": "The crystal's structure or ground state is in some doubt; see the notes after the results.", "values": {"refractive_index_at_long_wavelengths": 1.9, "electronic_permittivity": 3.6, "refractive_index_at_589_nm": 2.22, "refractive_index_at_589_nm_by_polarisation": {"along c": 1.88, "perpendicular to the bc plane": 2.27, "along b": 2.46}, "birefringence_at_long_wavelengths": 0.212, "birefringence_at_589_nm": 0.576, "abbe_number": null, "onset_of_direct_absorption_at_1_per_μm_eV": 2.23, "onset_above_band_gap_eV": 0.08, "onset_of_direct_absorption_at_10_per_μm_eV": 2.27, "direct_absorption_at_589_nm_per_μm": 0, "efficiency_of_an_ideal_solar_cell_0.5_μm_thick_by_direct_absorption_percent": 17.0}, "structure": {"cell": {"a": 8.921, "b": 9.531, "c": 7.111, "beta": 111.7}, "sites": [["Tl", "4e", 0, 0.1153, 0.25], ["Eu", "4e", 0, 0.5996, 0.25], ["C", "8f", 0.2315, 0.3825, 0.2562], ["O", "8f", 0.0888, 0.3858, 0.1113], ["O", "8f", 0.1712, 0.2166, 0.7295], ["O", "8f", 0.2361, 0.0157, 0.6167]], "relaxed_in": "r²SCAN", "starting_structure": "a guess, made by putting other elements into another crystal's structure, and relaxing or resizing it with learned potentials"}, "ground_state": {"method": "r²SCAN", "program": "dft", "energy_above_hull_meV_per_atom": 0, "magnetic_order": "ferromagnetic"}, "notes_on_the_results": {"notes": ["Every transition is moved up by 1.93 eV, which makes the least direct gap 2.23 eV, as in HSE06. The band gap in HSE06 is 2.16 eV, and without phonons nothing is absorbed between the two.", "The transition across r²SCAN's least direct gap, at a point near k = (0.7, 0, −0.62), is weak: its Kane energy 2|p|²/m is 0.03 eV, as a mean over polarisations. That is summed over the 2 transitions within about 0.03 eV of the lowest. No transition at that point up to 3.0 eV higher has a mean Kane energy of 1 eV. But absorption is strong just above that gap, so the transition across the least direct gap doesn't describe the edge.", "The polarisations' onsets lie close together: their spread, from where one reaches 1 per μm to where all do, is 0.02 eV.", "Up to 9 eV, the mean ε₂, smoothed by 0.1 eV, has peaks of 2.7 at 2.4 eV, 1.5 at 3.2 eV and 0.39 at 4.3 eV.", "The mean index doesn't rise from 656 nm to 486, where it is 2.07 and 1.85, so it has no Abbe number.", "Sunlight (AM1.5G) offers 11.4 mA/cm² above the band gap of 2.16 eV, of which a film 500 nm thick on a mirror, with no reflection at its front, absorbs 10.0 by direct transitions. With only the radiative loss of a perfect absorber with that gap, a film's efficiency would be 17.0%. That is as uncertain as the absorption near the edge.", "The shift exceeds the gap that it corrects, so the strength of the absorption near the edge is uncertain. Where that absorption is strong, the index is uncertain too, even at long wavelengths. In a magnet one shift for all transitions is crude, and those within an ion's own shell, which colour many such crystals, are missing. Local fields, which are strong in a molecule or a molecular ion, would lower the index most along its bonds, and can halve the birefringence, though they hardly changed a carbonate's. With Tl, spin–orbit coupling could lower the edge by anything from almost nothing to about 1.2 eV, and no value from this spectrum is corrected for that. If p, d or f levels of Tl form a band edge, spin–orbit coupling mixes them, which can brighten a weak or forbidden transition, though not one that parity forbids. r²SCAN misplaces the f levels of Eu, so the transitions from or to them are unreliable.", "The remaining notes are on the crystal's structure and ground state.", "Its Eu has a moment of about 6 μB, which marks it as trivalent, or nearly so. The real trivalent ion has no moment in its ground state, since its orbital moment, which is left out here, cancels its spin. r²SCAN also puts its one empty majority-spin 4f level at or just above the Fermi level, which closes any real gap or makes it far too narrow."]}, "run_times": {"this_property": ["HSE06 single point with band energies (20 atoms, 45 k-points, bands at 6 k-points, spin-polarised): 1.7 min on 16 vCPUs (Intel Xeon).", "r²SCAN single point with independent-particle optics (20 atoms, 192 k-points, 165 bands, k·p interpolation between the k-points, spin-polarised): 2.2 min on 16 vCPUs (Intel Xeon).", "r²SCAN single point with independent-particle optics (20 atoms, 192 k-points, 1 k-point for the optics, 48 empty bands, spin-polarised): 84 s on 16 vCPUs (Intel Xeon).", "Together these used 86 vCPU-minutes."]}}